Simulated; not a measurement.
{"formula": "MnOF", "space_group": "Pm", "property": "relaxed structure and formation energy", "method": {"name": "r²SCAN+U (U = 1.7 eV on Mn)", "program": "dft", "known_error": "On oxides and halides with a U in our tests, it missed measured formation enthalpies by 0.03 eV per atom and volumes by 1% on average. Its competing phases and elements may have used any of our builds. Put on one zero, their energies agreed within 0.13 meV per atom in nine of ten, but about one magnetic run in fifty ended in another state."}, "notes": ["A learned potential took the relaxation's first steps, and DFT finished it. No distortion of lower symmetry was looked for, except any that an order of spins or orbitals brings, so the crystal may be unstable against one.", "The hull is built from a list of measured and predicted phases of these elements, in the same method. Most of those were relaxed by a learned potential and then loosely by DFT, which in a few left the potential's cell as it was.", "The energies of the metals with a U, and of O₂, F₂ and Cl₂, each have a shift that is fitted to measured formation enthalpies.", "In our tests on fluorides of Cr and Co, the method favoured the metal's higher valence by about 0.2 eV per metal atom, which bears on the energy above the hull.", "The states at the Fermi level are averaged over about 0.1 eV.", "A label such as Mn1 counts that element's sites, in the structure's order.", "The formation energy is relative to Mn's fitted energy, O₂'s fitted energy and F₂'s fitted energy.", "r²SCAN+U can choose the wrong magnetic order, or give one to a crystal that really has none."], "caution": "Some of these results are doubtful; see the notes after them.", "structure": {"cell": {"a": 4.746, "b": 3.003, "c": 18.907, "beta": 97.06}, "sites": [["Mn", "1a", 0, 0, 0], ["Mn", "1a", 0.0424, 0, 0.7504], ["Mn", "1a", 0.0804, 0, 0.5004], ["Mn", "1a", 0.9659, 0, 0.2516], ["Mn", "1b", 0.4823, 0.5, 0.1238], ["Mn", "1b", 0.5213, 0.5, 0.8752], ["Mn", "1b", 0.5619, 0.5, 0.6261], ["Mn", "1b", 0.5886, 0.5, 0.3774], ["O", "1a", 0.2859, 0, 0.0757], ["O", "1a", 0.333, 0, 0.8256], ["O", "1a", 0.3791, 0, 0.575], ["O", "1a", 0.6715, 0, 0.1734], ["O", "1a", 0.7102, 0, 0.9243], ["O", "1a", 0.7527, 0, 0.6752], ["O", "1a", 0.779, 0, 0.425], ["O", "1b", 0.8257, 0.5, 0.2992], ["F", "1a", 0.3414, 0, 0.3279], ["F", "1b", 0.1673, 0.5, 0.2079], ["F", "1b", 0.195, 0.5, 0.9533], ["F", "1b", 0.237, 0.5, 0.703], ["F", "1b", 0.2761, 0.5, 0.4495], ["F", "1b", 0.8022, 0.5, 0.0464], ["F", "1b", 0.8486, 0.5, 0.7971], ["F", "1b", 0.8895, 0.5, 0.5467]], "relaxed_in": "r²SCAN+U (U = 1.7 eV on Mn)", "before_relaxation": {"source": "a calculated one from the Materials Project", "space_group": "Pm", "cell": {"a": 4.817, "b": 3.061, "c": 19.093, "beta": 97.1}, "sites": [["Mn", "1a", 0, 0, 0], ["Mn", "1a", 0.0149, 0, 0.7519], ["Mn", "1a", 0.0406, 0, 0.5021], ["Mn", "1a", 0.9584, 0, 0.2525], ["Mn", "1b", 0.4878, 0.5, 0.1239], ["Mn", "1b", 0.5082, 0.5, 0.8758], ["Mn", "1b", 0.523, 0.5, 0.6281], ["Mn", "1b", 0.5608, 0.5, 0.377], ["O", "1a", 0.2961, 0, 0.0758], ["O", "1a", 0.3139, 0, 0.827], ["O", "1a", 0.3338, 0, 0.5777], ["O", "1a", 0.6793, 0, 0.1736], ["O", "1a", 0.7011, 0, 0.9251], ["O", "1a", 0.7178, 0, 0.6761], ["O", "1a", 0.7418, 0, 0.4256], ["O", "1b", 0.8114, 0.5, 0.2989], ["F", "1a", 0.3173, 0, 0.3271], ["F", "1b", 0.1653, 0.5, 0.2096], ["F", "1b", 0.1919, 0.5, 0.9535], ["F", "1b", 0.2035, 0.5, 0.7041], ["F", "1b", 0.2319, 0.5, 0.4506], ["F", "1b", 0.8127, 0.5, 0.0486], ["F", "1b", 0.8244, 0.5, 0.7987], ["F", "1b", 0.8438, 0.5, 0.5469]]}}, "values": {"formation_energy_eV_per_atom": -2.361, "energy_above_hull_meV_per_atom": 33, "band_gap_eV": 0.0, "states_at_fermi_level_per_eV_per_atom": 0.04, "unenhanced_sommerfeld_coefficient_mJ_per_K2_per_mol_of_atoms": 0.1, "density_g_per_cm3": 4.47, "volume_Å3_per_atom": 11.14, "magnetic_order": "ferrimagnetic", "kind_of_order_is_decided_in_this_method": false, "net_moment_μB_per_formula_unit": 2.0, "dimensions_of_bonding": 3, "is_polar": true, "nearest_neighbours_Å": {"Mn–O": 1.85, "Mn–F": 2.01}, "neighbours": {"Mn1, Mn2 and Mn3": "2 O at 1.85 to 1.89 Å and 4 F at 2.01 to 2.06 Å [MnO₂F₄ octahedron, angles 84 to 97°]", "Mn4 and Mn8": "3 O at 1.91 to 1.96 Å and 3 F at 2.01 to 2.15 Å [MnO₃F₃ octahedron, uneven bonds, angles 79 to 104°]", "Mn5, Mn6 and Mn7": "4 O at 1.93 Å and 2 F at 2.23 to 2.31 Å [MnO₄F₂ octahedron, uneven bonds, angles 78 to 102°]", "O1, O2, O3, O4, O5, O6, O7 and O8": "3 Mn at 1.85 to 1.96 Å", "F1, F4, F5 and F6": "3 Mn at 2.03 to 2.25 Å", "F2, F3, F7 and F8": "3 Mn (2 at 2.01 to 2.02 and 1 at 2.27 to 2.31 Å, the nearest two 96 to 97° apart)"}, "shortest_distances_of_other_pairs_Å": {"Mn–Mn": 3.0}, "lowest_mixture_of_other_formulas": [{"formula": "MnF2", "space_group": "P4_2/mnm", "share_of_atoms": 0.5, "formation_energy_eV_per_atom": -2.953, "structure_is_from": "the Materials Project"}, {"formula": "MnO2", "space_group": "P4_2/mnm", "share_of_atoms": 0.5, "formation_energy_eV_per_atom": -1.836, "structure_is_from": "the Materials Project"}], "energy_above_that_mixture_meV_per_atom": 33}, "notes_on_the_results": {"notes": ["Through its 2 to 4 O and 2 to 4 F, each Mn shares edges with 2 Mn, and corners with 8 Mn (Mn–O/F–Mn 128 to 133°).", "Another structure of this formula, one from the Materials Project in space group Cmmm, lies 20 meV per atom below the crystal. That structure has a formation energy of −2.381 eV per atom and 11.2 Å³ per atom, and is listed with 6 atoms in its primitive cell. On its own mesh of k-points, that structure's gap is 1.3 eV in r²SCAN+U (a full calculation may find another magnetic order, and a gap that differs by about 1 eV).", "The magnetic order is undecided, since the lowest states are too close to rank with confidence.", "Occupations of the d shells' natural orbitals, out of 1 for each spin, with U = 1.7 eV on Mn: Mn1, majority 1.00, 0.99 × 3, 0.40 and minority 0.25, 0.12 × 2, 0.08, 0.04; Mn2, majority 1.00, 0.99 × 3, 0.40 and minority 0.25, 0.12 × 2, 0.08, 0.04; Mn3, majority 1.00, 0.99 × 2, 0.98, 0.53 and minority 0.20, 0.10, 0.08, 0.06, 0.03; Mn4, majority 0.99 × 3, 0.79, 0.65 and minority 0.18, 0.17, 0.08 × 2, 0.05. Other sites are left out.", "The electrons with a U may settle in several states, and this is the lowest that a search found in this cell.", "The crystal comes out as a metal with its U, which suits insulators: a U favours moments, and an order of charges or orbitals that would open a gap can be missed."]}, "run_times": {"relaxation_and_ground_state": ["The learned potential PET-OMat, first guess at the structure, which DFT may not use (24 atoms): 8 s on 4 vCPUs (AMD EPYC).", "r²SCAN+U single point, 12 runs (24 atoms, spin-polarised): from 26 s (24 k-points, light settings) to 1.8 min (32 k-points) on 4 vCPUs (Intel Xeon), summing to 13 min.", "r²SCAN+U single point, 59 runs (spin-polarised): from 12 s (24 atoms, 108 k-points, light settings) to 4.1 min (96 atoms, 36 k-points, light settings) on 16 vCPUs, summing to 54 min.", "r²SCAN+U search for the lowest filling of the orbitals, 2 runs (24 atoms, 15 k-points, spin-polarised, light settings): 48 s to 4.6 min each on 4 vCPUs (Intel Xeon).", "r²SCAN+U relaxation, 6 runs (spin-polarised): from 37 s (24 atoms, 144 k-points, 6 steps) to 5.2 min (48 atoms, 72 k-points, 9 steps) on 16 vCPUs, summing to 17 min.", "r²SCAN+U single point with band energies, 2 runs (24 atoms, 320 k-points, spin-polarised): 34 s (bands at 10 k-points) and 72 s (bands at 258 k-points) on 16 vCPUs (AMD EPYC).", "Together these used 20 vCPU-hours."]}}